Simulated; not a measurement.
{"formula": "C23H12OS2", "space_group": "C2", "property": "effective masses", "method": {"name": "r²SCAN+rVV10 without spin–orbit coupling or phonons, as the bare bands' conductivity masses, averaged over each edge's carriers at 300 K", "program": "The DFT code and BoltzTraP2 26.3.1"}, "notes": ["A carrier's mass is the harmonic mean over directions.", "The distance to the next band is the least at one k-point, among the states within 0.1 eV of the edge.", "A density-of-states mass gives the effective density of states at 300 K, and can lie under the conductivity mass where a band isn't parabolic.", "Values are capped at 50 mₑ. A heavier mass is only rough, and the interpolation's noise can make it far too light.", "Coordinates of k are in the reciprocal axes of the conventional cell."], "caution": "Some of these results are doubtful; see the notes after them.", "values": {"electron_mass_mₑ": 5.6, "electron_masses_by_direction_mₑ": {"along c": 3.5, "along b": 4.1, "along a": "over 50"}, "electron_density_of_states_mass_mₑ": 5.1, "effective_density_of_conduction_states_at_300_K_per_cm3": 2.8e+20, "conduction_bottom_at": "zone-boundary point k = (0.5, 0.5, −0.5)", "distance_to_the_next_conduction_band_eV": 0.0, "hole_mass_mₑ": 13, "hole_masses_by_direction_mₑ": {"along b": 7.7, "along c": 10, "along a": "over 50"}, "hole_density_of_states_mass_mₑ": 12, "effective_density_of_valence_states_at_300_K_per_cm3": 9.8e+20, "valence_top_at": "near k = (0.26, 0.26, 0.49)", "distance_to_the_next_valence_band_eV": 0.0}, "structure": {"cell": {"a": 39.866, "b": 3.807, "c": 10.13, "beta": 90.46}, "sites": [["C", "4c", 0.0139, 0.0092, 0.2709], ["C", "4c", 0.0325, 0.9824, 0.1579], ["C", "4c", 0.0639, 0.824, 0.1792], ["C", "4c", 0.0639, 0.4629, 0.8215], ["C", "4c", 0.0662, 0.5216, 0.6845], ["C", "4c", 0.0698, 0.7279, 0.3097], ["C", "4c", 0.0892, 0.3042, 0.8935], ["C", "4c", 0.0951, 0.4216, 0.6195], ["C", "4c", 0.0988, 0.5604, 0.3632], ["C", "4c", 0.1075, 0.4433, 0.4862], ["C", "4c", 0.1188, 0.1932, 0.8305], ["C", "4c", 0.1211, 0.2574, 0.6946], ["C", "4c", 0.1288, 0.4779, 0.2769], ["C", "4c", 0.142, 0.2845, 0.4849], ["C", "4c", 0.1465, 0.025, 0.8917], ["C", "4c", 0.1495, 0.1667, 0.6177], ["C", "4c", 0.1555, 0.3055, 0.3614], ["C", "4c", 0.1741, 0.9335, 0.8176], ["C", "4c", 0.1761, 0, 0.681], ["C", "4c", 0.1873, 0.2115, 0.3073], ["C", "4c", 0.1984, 0.2605, 0.1789], ["C", "4c", 0.2316, 0.1485, 0.1598], ["C", "4c", 0.2462, 0.0141, 0.272], ["H", "4c", 0.0106, 0.1234, 0.7162], ["H", "4c", 0.024, 0.0786, 0.0627], ["H", "4c", 0.0413, 0.5503, 0.8715], ["H", "4c", 0.0455, 0.647, 0.6337], ["H", "4c", 0.0822, 0.7766, 0.1036], ["H", "4c", 0.0868, 0.2683, 0.999], ["H", "4c", 0.1457, 0.9653, 0.9962], ["H", "4c", 0.1828, 0.3782, 0.1035], ["H", "4c", 0.195, 0.8024, 0.8658], ["H", "4c", 0.1982, 0.9161, 0.6287], ["H", "4c", 0.229, 0.404, 0.7151], ["H", "4c", 0.2445, 0.1657, 0.0662], ["O", "4c", 0.1309, 0.5392, 0.1598], ["S", "4c", 0.0351, 0.8412, 0.4035], ["S", "4c", 0.2192, 0.0234, 0.4015]], "relaxed_in": "r²SCAN+rVV10", "starting_structure": "a measured one from the Crystallography Open Database"}, "ground_state": {"method": "r²SCAN+rVV10", "program": "dft", "energy_above_hull_meV_per_atom": 226, "magnetic_order": "none"}, "notes_on_the_results": {"notes": ["Electrons, whose edge lies at the zone-boundary point k = (0.5, 0.5, −0.5): 3.45 mₑ along c, 4.07 along b and 4200 along a, with a harmonic mean of 5.60. Their density-of-states mass, with all bands and valleys, is 5.05 mₑ. At the edge's own wavevector, the next band lies 0.01 eV higher. Among the states within 0.1 eV of the edge, that vertical distance falls to zero.", "Holes, whose edge lies at a point near k = (0.26, 0.26, 0.49): 7.66 mₑ along b, 10.3 along c and 440 along a, with a harmonic mean of 13.1. Their density-of-states mass, with all bands and valleys, is 11.5 mₑ. At the edge's own wavevector, the next band lies 0.01 eV lower. Among the states within 0.1 eV of the edge, that vertical distance falls to zero.", "The gap of these bands, 0.77 eV, is well under HSE06's with spin–orbit coupling, 1.29, so their edges may be other states than the real ones, or have other shapes.", "The remaining notes are on the crystal's structure and ground state.", "Its volume ends 6% smaller than in the measured structure from which it began. The calculation leaves out thermal and zero-point expansion.", "In our tests on crystals of molecules, so narrow a gap in r²SCAN+rVV10 was typically 25 to 40% narrower than HSE06's, which may itself be too narrow."], "on_the_method": {"known_error": "We have no test on crystals of molecules or on bands as narrow as its electrons' and holes', whose masses depend strongly on the functional, and whose real carriers often hop as small polarons."}}, "run_times": {"this_property": ["r²SCAN+rVV10 single point with band energies, 5 runs (76 atoms, 45 k-points): from 18 s (bands at 24 k-points) to 8.5 min (bands at 320 k-points) on 16 vCPUs, summing to 15 min.", "BoltzTraP2, band interpolation and Boltzmann transport (76 atoms, 4 bands, 126 irreducible k-points): 2 s on 4 vCPUs (AMD EPYC).", "Together these used 4.1 vCPU-hours."]}}